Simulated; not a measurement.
{"formula": "Ba4Ge3S9Cl2", "space_group": "P6_3", "property": "relaxed structure and ground state", "method": {"name": "revPBE", "program": "dft", "in_general": "The crystal is relaxed with density functional theory in a plane-wave PAW code, using revPBE, a GGA functional, with spin. DFT starts from a learned potential's guess (PET-MAD or PET-OMat) where that lies near the starting structure, and from the starting structure too where the guess goes far. A few collinear magnetic orders are tried wherever a moment survives, and the relaxation keeps the starting symmetry unless such an order lowers it. All this is at 0 K, for perfectly ordered crystals, without zero-point energy, spin–orbit coupling, a Hubbard U or long-range dispersion forces."}, "values": {"volume_Å3_per_atom": 30.9, "density_g_per_cm3": 3.36, "formation_energy_eV_per_atom": -1.361, "band_gap_eV": 2.59, "least_direct_gap_eV": 2.66, "magnetic_order": "none"}, "structure": {"cell": {"a": 10.176, "c": 12.404}, "sites": [["Ba", "2b", "1/3", "2/3", 0], ["Ba", "6c", 0.0833, 0.3308, 0.6778], ["Ge", "6c", 0.114, 0.4535, 0.3415], ["S", "6c", 0.0644, 0.7327, 0.9361], ["S", "6c", 0.0773, 0.4252, 0.1662], ["S", "6c", 0.1226, 0.6726, 0.3996], ["Cl", "2a", 0, 0, 0.1945], ["Cl", "2b", "1/3", "2/3", 0.7373]], "relaxed_in": "revPBE", "starting_structure": "a measured one from the Crystallography Open Database", "before_relaxation": {"space_group": "P6_3", "cell": {"a": 9.82, "c": 12.054}, "sites": [["Ba", "2b", "1/3", "2/3", 0], ["Ba", "6c", 0.0785, 0.329, 0.6831], ["Ge", "6c", 0.1159, 0.4481, 0.3511], ["S", "6c", 0.0699, 0.7499, 0.9385], ["S", "6c", 0.0866, 0.4256, 0.173], ["S", "6c", 0.1166, 0.6652, 0.4149], ["Cl", "2a", 0, 0, 0.2071], ["Cl", "2b", "1/3", "2/3", 0.7396]]}}, "measured": ["Measured at an unlisted temperature: a = 9.820 Å and c = 12.054 Å (Liu et al., Dalton Transactions, 2017; COD 7041862). The relaxed volume is 10.5% larger. In the measured cell, the relaxed fractional coordinates put every atom within 0.17 Å of its measured place."], "notes_on_the_results": {"notes": ["Relaxed Ba₄Ge₃S₉Cl₂: space group P6_3, 36 atoms in the primitive cell, 30.90 Å³ per atom, 3.36 g/cm³", "Neighbours: Ba1 has 6 S (3 at 3.23 and 3 at 3.27 Å) and 1 Cl at 3.26 Å. Ba2 has 2 Cl at 3.04 and 3.16 Å and 7 S at 3.27 to 4.07 Å [1 more S at 4.77 Å]. Ge has 4 S (2 at 2.20 and 2 at 2.30 Å) [GeS₄ tetrahedron, angles 101 to 114°]. S1 has 1 Ge at 2.20 Å and 3 Ba (1 at 3.23, 1 at 3.27 and 1 at 3.71 Å). S2 has 1 Ge at 2.20 Å and 4 Ba at 3.27 to 3.82 Å. S3 has 2 Ge at 2.30 Å (112° apart) and 2 Ba at 3.45 and 4.07 Å. Cl1 has 3 Ba at 3.04 Å. Cl2 has 4 Ba (3 at 3.16 and 1 at 3.26 Å). The shortest Ge–Ge distance is 3.81 Å.", "Formation energy: −1.361 eV per atom, from bcc Ba (space group Im-3m), Ge (space group Fd-3m), orthorhombic S₈ (space group Fddd) and Cl₂ molecules.", "Magnetism: no moments survive from a start with parallel spins.", "Band gap (revPBE): 2.59 eV, indirect, from M to Γ. The least direct gap is 2.66 eV, at Γ."]}, "run_times": {"this_calculation": ["The learned potential PET-MAD, first guess at the structure, which DFT may not use (36 atoms): 14 s on 4 vCPUs (AMD EPYC).", "revPBE single point (36 atoms, 18 k-points, spin-polarised): 59 s on 4 vCPUs (AMD EPYC).", "revPBE single point (36 atoms, 48 k-points): 28 s on 16 vCPUs (AMD EPYC).", "revPBE relaxation (36 atoms, 18 k-points, 7 steps): 21 s on 16 vCPUs (AMD EPYC).", "revPBE single point with band energies, 2 runs (36 atoms, 18 k-points): 18 s (bands at 11 k-points) and 30 s (bands at 21 k-points) on 16 vCPUs.", "Together these used 31 vCPU-minutes."]}}